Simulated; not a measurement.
{"fragment": "C2H2", "formula": "C2H2", "face": "Rh(100)", "about": "Part of a network of reactions for the thermal atomic layer deposition of Rh on itself. The slab was cut from the crystal at rev-vdW-DF2's lattice (a = 3.811 Å), and is 7.6 Å thick, with its lowest 60% of atoms held. In rev-vdW-DF2 its surface energy is 14% above that of the lowest face that was tried, (111). In rev-vdW-DF2's tests of this slab with Cl, CO and an adatom, a finer k-mesh than the energies' moved an energy of adsorption by up to 0.01 eV (0.6%), a wider cell (where the site was the same) by 0.007 eV (0.4%), and more held layers by 0.02 eV (1.1%), where the percentages are of those energies' mean size.", "method": "Plane-wave PAW DFT. rev-vdW-DF2 made the structures and vibrations, from starts that learned potentials proposed, and r²SCAN+rVV10, optB88-vdW and RPBE are single points on those structures. optB88-vdW is close kin to rev-vdW-DF2, so their agreement shows little, and RPBE has no dispersion, so it binds large fragments too weakly. A star marks what is adsorbed. Each fragment is alone in its cell on a clean face, where a film that grows is crowded and rough. Energies are electronic, with no zero-point energy unless they say so. The slab is Rh80, with its lowest 48 atoms held, in a cell of 1.16 nm² by 22.5 Å, with a dipole correction. Its k-mesh is 2×2 shifted for structures and 3×3 for energies, which are extrapolated from a Gaussian smearing of 0.2 eV. Each energy had a search for lower electronic states. rev-vdW-DF2's also tested for a magnet, and the other methods have spin only where it found one. Free molecules and solids were relaxed in rev-vdW-DF2 too, in cells and meshes of their own, and each method has one cutoff for them and the slab. Atoms count as bonded within 1.22 times the sum of their covalent radii plus 0.1 Å, and hollows of different stacking aren't told apart. Wavenumbers are with the slab held still, so by the reduced mass the stretch of a bond to one of its atoms is too low, by up to about half where that atom is much the lighter.", "search": "The learned potential PET-MAD relaxed 40 starts, which were made by docking it at random sites. It then tried 16 changes to the lowest. Another learned potential relaxed 96 more starts. DFT relaxed 3 of the proposed structures.", "known_errors": ["Against 9 binding energies of H, O and small molecules on Ru, Rh and Ir, derived from measurements, the mean absolute error was 0.33 eV (29% of the mean size) in rev-vdW-DF2, 0.49 (43%) in r²SCAN+rVV10, 0.33 (29%) in optB88-vdW and 0.29 (25%) in RPBE. In rev-vdW-DF2, all of them were too strong. RPBE's error is mostly that of NH₃ and two alkanes, which it binds too weakly or not at all. In rev-vdW-DF2, 7 differences between them of over 0.2 eV (0.61 on average) were 25% off, and 100% had the right sign. So rev-vdW-DF2 missed our pass mark (0.2 eV and 25%, with differences under 50% off and 85% right in sign). Trends between faces are barely tested. No measured case had a halogen, a precursor or a large ligand, or was on Mo or a compound.", "A random 75 early fragments were searched again, about three times as hard and from another seed. In rev-vdW-DF2 that found a state over 0.1 eV lower (3% of a mean formation energy) in 6 of them, by at most 0.8 eV. The larger ones among them had had about 50 to 65 starts on PET-MAD, where later ones have 112."], "adsorption_energy_eV": {"reaction": "C2H2(g) → C2H2*", "rev-vdW-DF2": -3.34, "r²SCAN+rVV10": -3.66, "optB88-vdW": -3.2, "RPBE": -2.56, "range": "1.10 eV, 34% of their mean size (0.46 eV without RPBE)", "signs": "agree"}, "formation_energy_eV": {"reaction": "2 CH4(g) → C2H2* + 3 H2(g)", "rev-vdW-DF2": 1.16, "r²SCAN+rVV10": 1.25, "optB88-vdW": 1.23, "RPBE": 1.98, "range": "0.82 eV, 58% of their mean size (0.09 eV without RPBE)", "signs": "agree"}, "desorption": {"about": "Whole, by detailed balance with an ideal gas, assuming that every collision sticks with no barrier, on 15 sites a nm². It may react sooner. The adsorbate's atoms vibrate harmonically on a rigid slab, with imaginary modes and those under 50 cm⁻¹ raised to that, which understates the entropy of what is loosely bound.", "°C": [200, 300, 400], "rev-vdW-DF2_zero_point_change_on_adsorbing_eV": 0.06, "free_energy_of_adsorption_at_10_Pa_eV": {"rev-vdW-DF2": [-2.11, -1.85, -1.6], "r²SCAN+rVV10": [-2.42, -2.17, -1.91], "optB88-vdW": [-1.97, -1.71, -1.46], "RPBE": [-1.33, -1.07, -0.82]}, "log10_rate_constant_per_s": {"rev-vdW-DF2": [-18.3, -12.1, -7.8], "r²SCAN+rVV10": [-21.6, -14.9, -10.2], "optB88-vdW": [-16.8, -10.9, -6.8], "RPBE": [-9.9, -5.3, -2.0], "range": [11.7, 9.6, 8.2], "range_without_RPBE": [4.8, 4.0, 3.4]}}, "in_rev-vdW-DF2": {"bonded": "C to 2 Rh (×2)", "bonds_to_the_slab_Å": {"C1–Rh(s)": [2.06, 2.06], "C3–Rh(s)": [2.06, 2.06]}, "own_bonds_Å": {"C1–H2": 1.1, "C1–C3": 1.41, "C3–H4": 1.1}, "bader_charge_e": -0.33, "bader_charges_e": {"C1": -0.23, "H2": 0.07, "C3": -0.23, "H4": 0.07}, "work_function_eV": {"clean": 5.37, "with_it": 5.11}, "d_band_centre_of_the_bonded_atoms_when_clean_eV": -1.7, "largest_move_of_a_slab_atom_Å": 0.07, "wavenumbers_cm-1": "222 297 333 454 534 651 774 932 1093 1163 2950 2969", "poses_and_their_eV_above_it_on_the_structures_mesh": [["C to 2 Rh (×2)", 0.0], ["C to 2 Rh (×2)", 0.23]], "structure_Å": "C1 0.00 0.00 1.51; H2 0.00 0.58 2.44; C3 0.00 -1.41 1.51; H4 0.00 -2.00 2.44; Rh(s) -1.33 0.65 0.07; Rh(s) 1.33 0.65 0.07; Rh(s) -1.33 -2.06 0.07; Rh(s) 1.33 -2.06 0.07"}, "run_times": ["a search for a fragment's poses with the learned potential PET-MAD (84 atoms): 251 s on 16 vCPUs (Intel Xeon).", "relaxations with a learned potential, and not DFT (84 atoms): 12 s on one shared H100.", "rev-vdW-DF2 relaxation of a slab, 4 runs (80 to 84 atoms): 67 to 229 s each on 16 vCPUs (Intel Xeon).", "rev-vdW-DF2 single point on a slab, with a search for lower electronic states, 3 runs (80 to 84 atoms): 26 to 726 s each on 16 vCPUs (AMD EPYC, Intel Xeon).", "r²SCAN+rVV10 single point on a slab, with a search for lower electronic states, 2 runs (80 to 84 atoms): 179 to 309 s each on 16 vCPUs (AMD EPYC, Intel Xeon).", "optB88-vdW single point on a slab, with a search for lower electronic states, 2 runs (80 to 84 atoms): 51 to 98 s each on 16 vCPUs (AMD EPYC, Intel Xeon).", "RPBE single point on a slab, with a search for lower electronic states, 2 runs (80 to 84 atoms): 41 to 88 s each on 16 vCPUs (Intel Xeon).", "rev-vdW-DF2 force constants of an adsorbate by finite differences in the DFT code (84 atoms): 377 s on 16 vCPUs (AMD EPYC)."]}